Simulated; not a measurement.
{"material": "amorphous SiO₂/largely crystalline HfO₂ with an oxide layer of 50% Ge and 50% Zr", "family": "dipole layers between amorphous silica and largely crystalline hafnia", "design": {"dopant": "Ge", "codopant": "Zr", "share": 50}, "added_cations_1e14_per_cm2": {"Ge": 3.63, "Zr": 3.63}, "method": "Learned potentials made this structure. NEP89 quenched the two films, and PET-MAD relaxed them, and then, with every mass set to 25 u, melted the middle of the stack at 5000 K, held it at 3200 K for 4.5 ps, cooled it to 1400 K in 9 ps and then to 100 K, and relaxed it. r²SCAN at 500 eV (PAW, Γ point, dipole correction) then relaxed it for up to 12 steps, towards 0.12 eV/Å. Atoms tagged 0 stayed where the potentials put them, and those tagged 2 moved as one body. The undoped stacks' and crystalline oxides' values were calculated beforehand in the DFT code, with the same PAW files. A threshold shift is the vacuum step of a blank, which is the same stack with a layer of HfO₂, less this stack's.", "check_against_measurements": "This method missed its check: for six elements, differences between mean shifts were 0.32 V off, where 0.25 was allowed and predicting no change gives 0.44. That supports a large change's direction, and not its size. The other quantities are unchecked. No measured shift was compared for Ge. No measured shift was compared for Zr.", "limits": "There is no silicon channel, gate metal or fixed charge, and the layer was put at the interface by hand. The potentials have no explicit long-range electrostatics. PET-MAD's energies favour large dipoles more than r²SCAN's do, so it probably exaggerates differences between layers. The slab's free faces can set its gap. The melt's height is fixed by an assumed volume for each oxide, which the added thickness mostly repeats.", "note": "This is one small glass. Its step scatters from glass to glass by 0.6 to 1.2 V, depending on the layer, so only the mean of many is a prediction. A state's shares are as the DFT code divides it among the atoms, and another division would give other shares.", "zero_of_the_shifts": "The blank only adds HfO₂ to HfO₂, which should shift nothing, yet its vacuum step lies 0.26 ± 0.05 V from that of the stack with no layer, for an unknown cause. So the zero of these shifts is unsure by about that much, and those from the blank were mostly more negative than the measured ones. This layer's mean shift is negative from the blank and positive from the stack with no layer, so the calculation doesn't show which way it moves a threshold.", "threshold_shift_of_all_cells_V": {"mean": -0.046, "standard_error": 0.062, "cells": 127, "mean_from_the_stack_with_no_layer": 0.218}, "r2SCAN": {"vacuum_step_hafnia_less_silica_eV": -1.957, "slab_gap_eV": 4.194, "highest_filled_state_shares": {"O": 0.95, "Si": 0.03, "Hf": 0.0, "Ge": 0.0, "Zr": 0.01}, "lowest_empty_state_shares": {"O": 0.41, "Si": 0.0, "Hf": 0.58, "Ge": 0.0, "Zr": 0.01}, "threshold_shift_V": 0.061, "largest_force_left_eV_per_angstrom": 0.078, "dopants": {"Ge": {"effective_coordination_number": 3.96, "oxygen_bond_angstrom": 1.75, "share_of_its_oxygens_on_Si": 0.4, "share_of_its_oxygens_on_Hf": 0.33}, "Zr": {"effective_coordination_number": 4.78, "oxygen_bond_angstrom": 2.044, "share_of_its_oxygens_on_Si": 0.4, "share_of_its_oxygens_on_Hf": 0.65}}, "Si_O_Si_bridges": 40, "oxygens_on_one_Si": 17, "O_O_bonds": 0}, "structure_from_the_learned_potentials": {"cell_angstrom": [10.5, 10.5, 29.0], "elements": "O O O O Si Si O Si Si Si Si O O Si O O O O Si O O O Si O O O Si Si O Si Si Si Si O O O O Si O O O Si O Si O O O O Si O O O O O O Si Si O Si O O O O O Si O O O O Si O O Hf O O O O O O O O O O O O O O Hf O Hf O Hf O O Hf O O O O O Hf Hf O Hf O O O O O Hf O Hf Hf Hf O Hf O Hf O Hf O O O O O O Hf Hf Hf O Hf O O O Hf Hf Hf O O O O Hf Hf O O Ge Ge O Ge O Zr O O Zr O O O Zr O O O O O O Ge O Zr O", "tags": "111001101011111101001001001001000101011101111011100000110100111010100101112111121122211222112212121121212222222112221212121211122212112121121112111111111111111111111111", "positions_angstrom": [[1.381, 4.517, 11.252], [9.644, 7.726, 11.758], [2.544, 6.702, 12.994], [1.158, 9.436, 7.23], [10.282, 9.322, 8.036], [8.129, 3.406, 11.718], [0.535, 3.785, 16.606], [3.871, 9.848, 6.544], [0.5, 3.863, 12.452], [7.702, 5.45, 6.496], [4.129, 0.132, 9.494], [4.83, 5.416, 13.156], [0.592, 6.658, 9.824], [0.582, 4.894, 15.426], [4.164, 10.358, 15.451], [1.719, 5.975, 16.0], [6.388, 6.367, 6.297], [2.367, 0.309, 13.595], [8.786, 3.986, 8.889], [4.925, 8.612, 6.374], [10.296, 4.307, 9.243], [4.45, 1.598, 8.866], [5.206, 7.167, 7.057], [9.728, 10.247, 12.634], [5.641, 7.363, 8.622], [8.546, 9.056, 5.456], [2.992, 7.718, 11.854], [4.771, 2.083, 7.353], [7.656, 3.997, 5.761], [1.077, 5.124, 9.753], [1.164, 9.407, 5.618], [3.706, 4.853, 7.953], [9.131, 0.048, 5.859], [4.766, 5.001, 9.192], [3.899, 6.18, 7.017], [7.949, 3.483, 10.138], [9.299, 10.493, 7.489], [9.733, 1.329, 12.881], [3.819, 7.075, 10.6], [6.767, 3.929, 12.336], [9.624, 7.906, 7.576], [2.594, 0.266, 15.242], [3.834, 8.95, 12.485], [6.268, 5.477, 12.511], [8.539, 8.299, 14.622], [0.422, 7.996, 5.21], [3.064, 0.275, 10.762], [6.273, 6.197, 11.042], [5.149, 6.439, 9.893], [3.931, 3.467, 7.121], [6.352, 2.299, 7.22], [4.395, 0.877, 6.309], [0.125, 0.099, 5.153], [2.744, 9.601, 5.36], [9.547, 1.824, 14.398], [3.429, 0.021, 12.367], [9.46, 7.758, 5.94], [0.991, 4.342, 13.931], [7.792, 2.586, 6.567], [8.871, 6.288, 5.72], [8.31, 1.779, 12.04], [0.454, 2.225, 12.285], [7.361, 6.215, 13.507], [8.246, 1.367, 5.577], [5.075, 0.479, 16.724], [8.867, 2.793, 7.778], [4.793, 0.875, 12.637], [2.251, 5.004, 8.651], [7.91, 5.144, 8.101], [0.292, 8.017, 10.622], [3.472, 9.816, 8.132], [10.374, 9.239, 9.637], [1.793, 2.636, 17.579], [5.136, 2.033, 16.176], [1.533, 9.524, 23.844], [5.752, 9.579, 20.002], [0.504, 2.896, 19.315], [0.821, 7.94, 17.896], [8.456, 4.332, 18.286], [6.776, 6.026, 23.847], [8.625, 0.732, 18.631], [3.365, 7.762, 18.163], [1.848, 7.774, 22.028], [9.591, 9.529, 23.795], [9.588, 6.033, 23.802], [2.967, 4.256, 18.182], [0.511, 5.955, 19.399], [5.628, 0.776, 23.416], [4.378, 4.284, 21.834], [8.22, 6.03, 22.325], [6.317, 9.825, 16.502], [4.685, 7.746, 19.739], [4.378, 0.777, 21.829], [7.104, 4.278, 22.032], [7.178, 6.019, 18.369], [7.103, 0.778, 22.031], [3.193, 6.036, 20.098], [4.334, 6.036, 23.792], [8.484, 6.177, 20.102], [0.526, 9.546, 19.848], [5.632, 4.278, 23.419], [4.657, 0.835, 19.776], [7.102, 7.778, 22.034], [4.454, 4.168, 19.679], [1.851, 0.776, 22.027], [9.63, 0.778, 21.841], [9.59, 2.528, 23.796], [6.777, 9.528, 23.847], [1.849, 4.28, 22.022], [2.966, 9.526, 22.311], [4.335, 9.529, 23.784], [10.188, 0.97, 19.753], [2.109, 9.546, 18.381], [0.386, 0.776, 23.422], [9.629, 4.28, 21.842], [5.628, 7.777, 23.42], [2.282, 1.715, 15.9], [0.386, 4.277, 23.423], [4.186, 4.649, 15.735], [0.383, 7.775, 23.426], [8.426, 9.249, 20.233], [1.532, 6.023, 23.846], [6.084, 0.873, 18.221], [1.533, 2.53, 23.838], [5.814, 2.624, 19.924], [3.276, 2.43, 20.134], [7.417, 2.485, 18.536], [2.969, 6.028, 22.314], [8.218, 9.528, 22.323], [4.335, 2.529, 23.783], [9.763, 4.383, 19.777], [6.777, 2.528, 23.843], [7.854, 2.168, 16.612], [6.185, 7.79, 18.377], [8.22, 2.528, 22.322], [9.87, 7.862, 19.639], [2.967, 2.529, 22.309], [6.952, 4.004, 15.081], [8.613, 2.609, 20.249], [9.631, 7.775, 21.841], [1.15, 0.829, 18.276], [2.125, 6.166, 18.204], [6.527, 8.775, 14.697], [4.378, 7.776, 21.831], [5.554, 10.22, 10.216], [9.686, 8.587, 13.268], [7.843, 5.52, 15.065], [6.599, 8.95, 12.698], [8.341, 1.041, 15.432], [9.602, 5.6, 15.302], [10.284, 8.617, 16.157], [5.694, 5.837, 19.786], [7.213, 0.331, 14.264], [6.482, 0.197, 11.985], [9.339, 10.294, 16.208], [9.406, 4.241, 12.269], [7.174, 6.434, 16.363], [7.256, 9.549, 18.558], [3.223, 9.559, 20.143], [0.52, 8.303, 14.323], [3.812, 0.322, 17.908], [8.763, 8.024, 17.94], [5.941, 4.153, 17.847], [1.724, 9.674, 16.176], [5.562, 3.711, 16.126], [1.658, 8.467, 11.313], [3.68, 6.214, 14.566], [4.937, 7.625, 14.938]]}, "structure_after_r2SCAN": {"cell_angstrom": [10.5, 10.5, 29.0], "elements": "O O O O Si Si O Si Si Si Si O O Si O O O O Si O O O Si O O O Si Si O Si Si Si Si O O O O Si O O O Si O Si O O O O Si O O O O O O Si Si O Si O O O O O Si O O O O Si O O Hf O O O O O O O O O O O O O O Hf O Hf O Hf O O Hf O O O O O Hf Hf O Hf O O O O O Hf O Hf Hf Hf O Hf O Hf O Hf O O O O O O Hf Hf Hf O Hf O O O Hf Hf Hf O O O O Hf Hf O O Ge Ge O Ge O Zr O O Zr O O O Zr O O O O O O Ge O Zr O", "tags": "111001101011111101001001001001000101011101111011100000110100111010100101112111121122211222112212121121212222222112221212121211122212112121121112111111111111111111111111", "positions_angstrom": [[1.392, 4.542, 11.218], [9.679, 7.644, 11.673], [2.57, 6.673, 12.94], [1.158, 9.436, 7.23], [10.282, 9.322, 8.036], [8.156, 3.351, 11.694], [0.667, 3.774, 16.539], [3.871, 9.848, 6.544], [0.544, 3.798, 12.377], [7.702, 5.45, 6.496], [4.145, 0.123, 9.462], [4.863, 5.394, 13.005], [0.616, 6.668, 9.725], [0.69, 4.84, 15.319], [4.264, 10.331, 15.289], [1.83, 5.932, 15.851], [6.388, 6.367, 6.297], [2.404, 0.299, 13.495], [8.786, 3.986, 8.889], [4.925, 8.612, 6.374], [10.29, 4.302, 9.248], [4.45, 1.598, 8.866], [5.206, 7.167, 7.057], [9.784, 10.178, 12.491], [5.641, 7.363, 8.622], [8.546, 9.056, 5.456], [3.018, 7.696, 11.807], [4.771, 2.083, 7.353], [7.656, 3.997, 5.761], [1.073, 5.132, 9.723], [1.164, 9.407, 5.618], [3.706, 4.853, 7.953], [9.131, 0.048, 5.859], [4.784, 4.975, 9.17], [3.899, 6.18, 7.017], [7.95, 3.473, 10.125], [9.299, 10.493, 7.489], [9.811, 1.258, 12.727], [3.854, 7.033, 10.576], [6.791, 3.868, 12.304], [9.624, 7.906, 7.576], [2.694, 0.252, 15.118], [3.871, 8.926, 12.423], [6.316, 5.43, 12.408], [8.64, 8.214, 14.508], [0.422, 7.996, 5.21], [3.085, 0.267, 10.72], [6.351, 6.15, 10.948], [5.175, 6.408, 9.864], [3.931, 3.467, 7.121], [6.352, 2.299, 7.22], [4.395, 0.877, 6.309], [0.125, 0.099, 5.153], [2.744, 9.601, 5.36], [9.672, 1.737, 14.251], [3.489, -0.001, 12.298], [9.46, 7.758, 5.94], [1.084, 4.222, 13.853], [7.792, 2.586, 6.567], [8.871, 6.288, 5.72], [8.358, 1.721, 11.953], [0.509, 2.171, 12.111], [7.416, 6.19, 13.382], [8.246, 1.367, 5.577], [5.215, 0.431, 16.539], [8.867, 2.793, 7.778], [4.864, 0.835, 12.573], [2.251, 5.004, 8.651], [7.91, 5.144, 8.101], [0.324, 8.001, 10.557], [3.472, 9.816, 8.132], [10.378, 9.258, 9.634], [1.969, 2.614, 17.462], [5.296, 1.976, 15.98], [1.741, 9.487, 23.646], [5.956, 9.562, 19.812], [0.692, 2.857, 19.181], [1.004, 7.887, 17.747], [8.625, 4.297, 18.088], [6.983, 5.989, 23.648], [8.806, 0.706, 18.445], [3.55, 7.722, 17.973], [2.055, 7.737, 21.829], [9.798, 9.492, 23.596], [9.795, 5.996, 23.603], [3.151, 4.24, 18.01], [0.694, 5.907, 19.233], [5.836, 0.739, 23.217], [4.585, 4.246, 21.636], [8.427, 5.993, 22.126], [6.407, 9.736, 16.352], [4.872, 7.728, 19.542], [4.585, 0.74, 21.631], [7.311, 4.241, 21.833], [7.35, 5.978, 18.189], [7.31, 0.741, 21.832], [3.382, 6.014, 19.914], [4.541, 5.999, 23.594], [8.669, 6.136, 19.915], [0.713, 9.503, 19.672], [5.839, 4.241, 23.22], [4.852, 0.803, 19.582], [7.309, 7.741, 21.835], [4.651, 4.137, 19.481], [2.058, 0.739, 21.829], [9.838, 0.741, 21.642], [9.797, 2.491, 23.597], [6.984, 9.491, 23.648], [2.056, 4.243, 21.823], [3.173, 9.489, 22.112], [4.542, 9.492, 23.586], [10.365, 0.928, 19.57], [2.274, 9.51, 18.209], [0.593, 0.739, 23.224], [9.837, 4.243, 21.644], [5.835, 7.74, 23.221], [2.407, 1.704, 15.774], [0.593, 4.24, 23.224], [4.315, 4.565, 15.576], [0.591, 7.738, 23.227], [8.624, 9.218, 20.035], [1.74, 5.986, 23.647], [6.26, 0.844, 18.023], [1.74, 2.493, 23.64], [6.003, 2.59, 19.743], [3.461, 2.389, 19.921], [7.595, 2.45, 18.342], [3.176, 5.991, 22.115], [8.425, 9.491, 22.125], [4.543, 2.492, 23.585], [9.937, 4.345, 19.577], [6.984, 2.49, 23.644], [8.001, 2.119, 16.427], [6.384, 7.757, 18.224], [8.428, 2.49, 22.123], [10.056, 7.819, 19.454], [3.174, 2.492, 22.11], [7.121, 3.965, 14.94], [8.797, 2.577, 20.055], [9.838, 7.738, 21.642], [1.334, 0.799, 18.128], [2.304, 6.137, 18.045], [6.616, 8.656, 14.572], [4.585, 7.739, 21.633], [5.572, 10.192, 10.16], [9.755, 8.531, 13.158], [7.976, 5.493, 14.908], [6.616, 8.876, 12.594], [8.461, 0.955, 15.272], [9.73, 5.573, 15.163], [10.423, 8.555, 16.016], [5.875, 5.801, 19.598], [7.312, 0.235, 14.145], [6.537, 0.137, 11.901], [9.438, 10.212, 16.073], [9.437, 4.162, 12.272], [7.295, 6.42, 16.192], [7.44, 9.52, 18.36], [3.423, 9.513, 19.956], [0.622, 8.273, 14.178], [3.98, 0.283, 17.738], [8.947, 7.97, 17.755], [6.1, 4.108, 17.663], [1.837, 9.652, 16.042], [5.71, 3.653, 15.945], [1.687, 8.44, 11.257], [3.752, 6.15, 14.46], [5.002, 7.552, 14.858]]}, "run_times": ["melt and quench of 2 cells with the learned potential PET-MAD, 64 runs (168 atoms): 2,109 to 6,136 s each on 4 vCPUs (AMD EPYC, Intel Xeon).", "r²SCAN relaxation, 128 runs (168 atoms): 109 to 1,569 s each on 16 vCPUs (AMD EPYC, Intel Xeon).", "HSE06 single point, 4 runs (168 atoms): 424 to 1,477 s each on 16 vCPUs (AMD EPYC, Intel Xeon)."]}